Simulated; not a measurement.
{"series": "The ions of TaOₙBr, in the gas", "what_changes": "the number of O ligands, n", "about": "These values are gathered from the members' own records, and the series may have further members that aren't given here. A pair of members is compared in the methods that have both. The methods disagree on it if two put it in opposite orders, each by more than any stated margin, and it's otherwise too close to tell if one is within that margin. Signs are counted likewise. A percentage is null where the mean size is within the margin. Agreement between methods doesn't show that they're right.", "quantities": [{"quantity": "the vertical ionisation energy, in eV", "methods_and_checks": ["Single points in PySCF, in a triple-zeta basis with diffuse functions (quadruple zeta for CCSD(T)), on ωB97X-D3(BJ) structures, with a shared spin–orbit shift and, unless the value is vertical, zero-point energy. A member may never have been made. The check that follows covers only the members that are marked as within it. On 24 measured vertical ionisation energies of transition metals' compounds (d⁰ and d¹⁰ halides and oxides, metallocenes and two carbonyls), ωB97M-V is off by a mean of 0.22 eV (2.3%), which passes the limit of 5% that was set beforehand, as do its trends."], "members": [{"member": "TaBr", "note": "The methods disagree on the spin of TaBr: the quintet is lower in PBE0-D3(BJ) and r²SCAN-D4, by up to 0.28 eV. The relaxed TaBr is taken as the triplet in every method. The methods disagree on the spin of TaBr: the singlet is lower in r²SCAN-D4, by up to 0.02 eV. The relaxed TaBr is taken as the triplet in every method. Its own record has more doubts.", "ωB97M-V": 7.59, "PBE0-D3(BJ)": 7.23, "r²SCAN-D4": 7.11, "B2GP-PLYP-D3(BJ)": 7.36, "CCSD(T)": 7.51}, {"member": "TaOBr", "note": "The methods disagree on the spin of TaOBr: the singlet is lower in ωB97M-V, by up to 0.04 eV. The relaxed TaOBr is taken as the triplet in every method.", "ωB97M-V": 8.11, "PBE0-D3(BJ)": 8.12, "r²SCAN-D4": 8.09, "B2GP-PLYP-D3(BJ)": 7.95, "CCSD(T)": 7.98}, {"member": "TaO2Br", "ωB97M-V": 10.75, "PBE0-D3(BJ)": 10.51, "r²SCAN-D4": 10.35, "B2GP-PLYP-D3(BJ)": 10.99, "CCSD(T)": 10.78}], "agreement": {"margin": 0.05, "all methods": {"on_each_member's_sign": {"agree": 3, "disagree": 0}, "on_each_pair's_order": {"agree": 3, "disagree": 0}}, "PBE0-D3(BJ) against ωB97M-V": {"on_each_member's_sign": {"agree": 3, "disagree": 0}, "on_each_pair's_order": {"agree": 3, "disagree": 0}, "mean_difference": -0.197, "mean_absolute_difference_as_percent_of_the_mean_size": 2.3, "mean_absolute_difference_in_changes_between_members_as_percent_of_their_mean_size": 11.7}, "r²SCAN-D4 against ωB97M-V": {"on_each_member's_sign": {"agree": 3, "disagree": 0}, "on_each_pair's_order": {"agree": 3, "disagree": 0}, "mean_difference": -0.3, "mean_absolute_difference_as_percent_of_the_mean_size": 3.4, "mean_absolute_difference_in_changes_between_members_as_percent_of_their_mean_size": 14.6}, "B2GP-PLYP-D3(BJ) against ωB97M-V": {"on_each_member's_sign": {"agree": 3, "disagree": 0}, "on_each_pair's_order": {"agree": 3, "disagree": 0}, "mean_difference": -0.05, "mean_absolute_difference_as_percent_of_the_mean_size": 2.4, "mean_absolute_difference_in_changes_between_members_as_percent_of_their_mean_size": 14.9}, "CCSD(T) against ωB97M-V": {"on_each_member's_sign": {"agree": 3, "disagree": 0}, "on_each_pair's_order": {"agree": 3, "disagree": 0}, "mean_difference": -0.06, "mean_absolute_difference_as_percent_of_the_mean_size": 0.9, "mean_absolute_difference_in_changes_between_members_as_percent_of_their_mean_size": 5.1}}}, {"quantity": "the adiabatic ionisation energy, in eV", "methods_and_checks": ["Single points in PySCF, in a triple-zeta basis with diffuse functions (quadruple zeta for CCSD(T)), on ωB97X-D3(BJ) structures, with a shared spin–orbit shift and, unless the value is vertical, zero-point energy. A member may never have been made. Each ion has the lowest form that any start reached. Other isomers weren't searched for, and may lie lower. The check that follows covers only the members that are marked as within it. On 23 measured adiabatic ionisation energies of transition metals' compounds (small oxides, carbonyls, Cp compounds and three monofluorides), ωB97M-V is off by a mean of 0.22 eV (2.9%), which passes the limit of 5% that was set beforehand, as do its trends."], "members": [{"member": "TaBr", "note": "The methods disagree on the spin of TaBr: the quintet is lower in PBE0-D3(BJ) and r²SCAN-D4, by up to 0.28 eV. The relaxed TaBr is taken as the triplet in every method. The methods disagree on the spin of TaBr: the singlet is lower in r²SCAN-D4, by up to 0.02 eV. The relaxed TaBr is taken as the triplet in every method. Its own record has more doubts.", "ωB97M-V": 7.52, "PBE0-D3(BJ)": 7.15, "r²SCAN-D4": 7.05, "B2GP-PLYP-D3(BJ)": 7.3, "CCSD(T)": 7.45}, {"member": "TaOBr", "note": "The methods disagree on the spin of TaOBr: the singlet is lower in ωB97M-V, by up to 0.04 eV. The relaxed TaOBr is taken as the triplet in every method.", "ωB97M-V": 7.86, "PBE0-D3(BJ)": 7.85, "r²SCAN-D4": 7.83, "B2GP-PLYP-D3(BJ)": 7.72, "CCSD(T)": 7.78}, {"member": "TaO2Br", "ωB97M-V": 10.43, "PBE0-D3(BJ)": 10.24, "r²SCAN-D4": 10.15, "B2GP-PLYP-D3(BJ)": 10.54, "CCSD(T)": 10.48}], "agreement": {"margin": 0.05, "all methods": {"on_each_member's_sign": {"agree": 3, "disagree": 0}, "on_each_pair's_order": {"agree": 3, "disagree": 0}}, "PBE0-D3(BJ) against ωB97M-V": {"on_each_member's_sign": {"agree": 3, "disagree": 0}, "on_each_pair's_order": {"agree": 3, "disagree": 0}, "mean_difference": -0.19, "mean_absolute_difference_as_percent_of_the_mean_size": 2.2, "mean_absolute_difference_in_changes_between_members_as_percent_of_their_mean_size": 12.4}, "r²SCAN-D4 against ωB97M-V": {"on_each_member's_sign": {"agree": 3, "disagree": 0}, "on_each_pair's_order": {"agree": 3, "disagree": 0}, "mean_difference": -0.26, "mean_absolute_difference_as_percent_of_the_mean_size": 3.0, "mean_absolute_difference_in_changes_between_members_as_percent_of_their_mean_size": 15.1}, "B2GP-PLYP-D3(BJ) against ωB97M-V": {"on_each_member's_sign": {"agree": 3, "disagree": 0}, "on_each_pair's_order": {"agree": 3, "disagree": 0}, "mean_difference": -0.0833, "mean_absolute_difference_as_percent_of_the_mean_size": 1.8, "mean_absolute_difference_in_changes_between_members_as_percent_of_their_mean_size": 11.3}, "CCSD(T) against ωB97M-V": {"on_each_member's_sign": {"agree": 3, "disagree": 0}, "on_each_pair's_order": {"agree": 3, "disagree": 0}, "mean_difference": -0.0333, "mean_absolute_difference_as_percent_of_the_mean_size": 0.8, "mean_absolute_difference_in_changes_between_members_as_percent_of_their_mean_size": 4.5}}}, {"quantity": "the adiabatic electron affinity, in eV", "methods_and_checks": ["Single points in PySCF, in a triple-zeta basis with diffuse functions (quadruple zeta for CCSD(T)), on ωB97X-D3(BJ) structures, with a shared spin–orbit shift and, unless the value is vertical, zero-point energy. A member may never have been made. Each ion has the lowest form that any start reached. Other isomers weren't searched for, and may lie lower. The check that follows covers only the members that are marked as within it. On 36 measured adiabatic electron affinities of transition metals' compounds (mostly oxides and carbonyls, with only two halides), ωB97M-V is off by a mean of 0.20 eV (9.8%), which passes the limit of 12% that was set beforehand, as do its trends."], "members": [{"member": "TaBr", "note": "The methods disagree on the spin of TaBr: the quintet is lower in PBE0-D3(BJ) and r²SCAN-D4, by up to 0.28 eV. The relaxed TaBr is taken as the triplet in every method. The methods disagree on the spin of TaBr: the singlet is lower in r²SCAN-D4, by up to 0.02 eV. The relaxed TaBr is taken as the triplet in every method. Its own record has more doubts.", "ωB97M-V": 1.28, "PBE0-D3(BJ)": 1.37, "r²SCAN-D4": 1.39, "B2GP-PLYP-D3(BJ)": 1.31, "CCSD(T)": 1.31}, {"member": "TaOBr", "note": "The methods disagree on the spin of TaOBr: the singlet is lower in ωB97M-V, by up to 0.04 eV. The relaxed TaOBr is taken as the triplet in every method.", "ωB97M-V": 1.96, "PBE0-D3(BJ)": 1.75, "r²SCAN-D4": 1.77, "B2GP-PLYP-D3(BJ)": 1.86, "CCSD(T)": 2.02}, {"member": "TaO2Br", "ωB97M-V": 2.79, "PBE0-D3(BJ)": 2.76, "r²SCAN-D4": 2.77, "B2GP-PLYP-D3(BJ)": 2.68, "CCSD(T)": 2.78}], "agreement": {"margin": 0.05, "all methods": {"on_each_member's_sign": {"agree": 3, "disagree": 0}, "on_each_pair's_order": {"agree": 3, "disagree": 0}}, "PBE0-D3(BJ) against ωB97M-V": {"on_each_member's_sign": {"agree": 3, "disagree": 0}, "on_each_pair's_order": {"agree": 3, "disagree": 0}, "mean_difference": -0.05, "mean_absolute_difference_as_percent_of_the_mean_size": 5.5, "mean_absolute_difference_in_changes_between_members_as_percent_of_their_mean_size": 19.9}, "r²SCAN-D4 against ωB97M-V": {"on_each_member's_sign": {"agree": 3, "disagree": 0}, "on_each_pair's_order": {"agree": 3, "disagree": 0}, "mean_difference": -0.0333, "mean_absolute_difference_as_percent_of_the_mean_size": 5.3, "mean_absolute_difference_in_changes_between_members_as_percent_of_their_mean_size": 19.9}, "B2GP-PLYP-D3(BJ) against ωB97M-V": {"on_each_member's_sign": {"agree": 3, "disagree": 0}, "on_each_pair's_order": {"agree": 3, "disagree": 0}, "mean_difference": -0.06, "mean_absolute_difference_as_percent_of_the_mean_size": 4.0, "mean_absolute_difference_in_changes_between_members_as_percent_of_their_mean_size": 9.3}, "CCSD(T) against ωB97M-V": {"on_each_member's_sign": {"agree": 3, "disagree": 0}, "on_each_pair's_order": {"agree": 3, "disagree": 0}, "mean_difference": 0.0267, "mean_absolute_difference_as_percent_of_the_mean_size": 1.7, "mean_absolute_difference_in_changes_between_members_as_percent_of_their_mean_size": 4.6}}}, {"quantity": "the peak of the total cross section for ionisation by electrons, in Å²", "methods_and_checks": ["The binary-encounter-Bethe (BEB) model, on PySCF's Hartree–Fock orbitals with its threshold moved to DFT's ionisation energy, or on G₀W₀'s levels from ωB97X-D3(BJ). Both have core potentials beyond Ne. On 1 measured peak cross section of a transition metal's compound, BEB on Hartree–Fock's levels is off by 0.30 Å² (2.0%), but that is too few to judge."], "members": [{"member": "TaBr", "note": "Hartree–Fock's electronic state is only partly like DFT's, so the sum on its levels is rougher than usual. The methods disagree on the spin of TaBr: the quintet is lower in PBE0-D3(BJ) and r²SCAN-D4, by up to 0.28 eV. The relaxed TaBr is taken as the triplet in every method. Its own record has more doubts.", "BEB on Hartree–Fock's levels": 9.56, "BEB on G₀W₀'s levels": 11.5}, {"member": "TaOBr", "note": "The methods disagree on the spin of TaOBr: the singlet is lower in ωB97M-V, by up to 0.04 eV. The relaxed TaOBr is taken as the triplet in every method.", "BEB on Hartree–Fock's levels": 9.88, "BEB on G₀W₀'s levels": 11.1}, {"member": "TaO2Br", "BEB on Hartree–Fock's levels": 10.3, "BEB on G₀W₀'s levels": 11.7}], "agreement": {"BEB on G₀W₀'s levels against BEB on Hartree–Fock's levels": {"on_each_member's_sign": {"agree": 3, "disagree": 0}, "on_each_pair's_order": {"agree": 2, "disagree": 1}, "mean_difference": 1.52, "mean_absolute_difference_as_percent_of_the_mean_size": 15.3, "mean_absolute_difference_in_changes_between_members_as_percent_of_their_mean_size": 97.3}}}, {"quantity": "the mean static electronic polarisability, in Å³", "methods_and_checks": ["ωB97M-V without its VV10 term, in PySCF, with all electrons in x2c-TZVPPall and diffuse functions. The polarisability is the electronic part alone, from the dipole in small static fields. The check that follows covers only the members that are marked as within it. On 16 measured polarisabilities (of hydrides, halides, three metallocenes and OsO4), ωB97M-V is off by a mean of 0.31 Å³ (3.6%), which passes the limit of 6% that was set beforehand, as do its trends."], "members": [{"member": "TaBr", "note": "The methods disagree on the spin of TaBr: the quintet is lower in PBE0-D3(BJ) and r²SCAN-D4, by up to 0.28 eV. The relaxed TaBr is taken as the triplet in every method. The methods disagree on the spin of TaBr: the singlet is lower in r²SCAN-D4, by up to 0.02 eV. The relaxed TaBr is taken as the triplet in every method. Its own record has more doubts.", "ωB97M-V": 14.4}, {"member": "TaOBr", "note": "The methods disagree on the spin of TaOBr: the singlet is lower in ωB97M-V, by up to 0.04 eV. The relaxed TaOBr is taken as the triplet in every method.", "ωB97M-V": 11.9}, {"member": "TaO2Br", "ωB97M-V": 9.35}]}]}